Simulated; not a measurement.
{"material": "amorphous SiO₂/largely crystalline HfO₂ with an oxide layer of 75% Th and 25% Sr", "family": "dipole layers between amorphous silica and largely crystalline hafnia", "design": {"dopant": "Sr", "codopant": "Th", "share": 75}, "added_cations_1e14_per_cm2": {"Sr": 1.81, "Th": 5.44}, "method": "Learned potentials made this structure. NEP89 quenched the two films, and PET-MAD relaxed them, and then, with every mass set to 25 u, melted the middle of the stack at 5000 K, held it at 3200 K for 4.5 ps, cooled it to 1400 K in 9 ps and then to 100 K, and relaxed it. r²SCAN at 500 eV (PAW, Γ point, dipole correction) then relaxed it for up to 12 steps, towards 0.12 eV/Å. Atoms tagged 0 stayed where the potentials put them, and those tagged 2 moved as one body. The undoped stacks' and crystalline oxides' values were calculated beforehand in the DFT code, with the same PAW files. A threshold shift is the vacuum step of a blank, which is the same stack with a layer of HfO₂, less this stack's.", "check_against_measurements": "This method missed its check: for six elements, differences between mean shifts were 0.32 V off, where 0.25 was allowed and predicting no change gives 0.44. That supports a large change's direction, and not its size. The other quantities are unchecked. Measured with Sr alone, in other stacks: the most negative of five caps of unknown dose (Kirsch et al., Applied Physics Letters, 2008), whose shifts were 0.25 to 0.6 V in size (Sivasubramani et al., VLSI Symposium 2007). No measured shift was compared for Th.", "limits": "There is no silicon channel, gate metal or fixed charge, and the layer was put at the interface by hand. The potentials have no explicit long-range electrostatics. PET-MAD's energies favour large dipoles more than r²SCAN's do, so it probably exaggerates differences between layers. The slab's free faces can set its gap. The melt's height is fixed by an assumed volume for each oxide, which the added thickness mostly repeats.", "note": "This is one small glass. Its step scatters from glass to glass by 0.6 to 1.2 V, depending on the layer, so only the mean of many is a prediction. A state's shares are as the DFT code divides it among the atoms, and another division would give other shares.", "zero_of_the_shifts": "The blank only adds HfO₂ to HfO₂, which should shift nothing, yet its vacuum step lies 0.26 ± 0.05 V from that of the stack with no layer, for an unknown cause. So the zero of these shifts is unsure by about that much, and those from the blank were mostly more negative than the measured ones.", "threshold_shift_of_all_cells_V": {"mean": -0.555, "standard_error": 0.072, "cells": 128, "mean_from_the_stack_with_no_layer": -0.291}, "r2SCAN": {"vacuum_step_hafnia_less_silica_eV": -1.753, "slab_gap_eV": 3.643, "highest_filled_state_shares": {"O": 0.93, "Si": 0.05, "Hf": 0.0, "Th": 0.0, "Sr": 0.02}, "lowest_empty_state_shares": {"O": 0.44, "Si": 0.0, "Hf": 0.41, "Th": 0.14, "Sr": 0.0}, "threshold_shift_V": 0.203, "largest_force_left_eV_per_angstrom": 0.113, "dopants": {"Sr": {"effective_coordination_number": 4.33, "oxygen_bond_angstrom": 2.463, "share_of_its_oxygens_on_Si": 0.71, "share_of_its_oxygens_on_Hf": 0.43}, "Th": {"effective_coordination_number": 5.7, "oxygen_bond_angstrom": 2.352, "share_of_its_oxygens_on_Si": 0.4, "share_of_its_oxygens_on_Hf": 0.73}}, "Si_O_Si_bridges": 38, "oxygens_on_one_Si": 20, "O_O_bonds": 0}, "structure_from_the_learned_potentials": {"cell_angstrom": [10.5, 10.5, 30.0], "elements": "O O Si O O O O O O O Si O O O Si Si O O Si Si O O Si Si O O Si O Si Si O Si Si Si Si Si O Si Si O Si O Si O O O O O Si O O O O O O Si O O O O O O O Si O O Si O O O O O Hf O O Hf O O O O O Hf Hf Hf O Hf O O O O Hf O O O Hf O O Hf Hf O O O O O O O Hf O O O Hf Hf Hf O O O O O O O O Hf O O O Hf Hf Hf O Hf O Hf O O Hf O O O O Hf Hf Hf O O O Th Th O O Th O O O O Th Sr O O O O Th Sr O O O Th", "tags": "0101110100101101000010010111110001110000000001010000111101111101111110002112122122111122222122111122112112122111211221212211211212222112112212211111111111111111111111", "positions_angstrom": [[8.918, 8.432, 8.548], [0.259, 9.668, 18.358], [9.775, 1.052, 7.314], [7.078, 9.246, 10.067], [9.339, 8.547, 11.285], [5.423, 0.428, 11.158], [4.837, 8.443, 8.146], [2.572, 6.483, 11.737], [6.283, 1.078, 8.761], [0.777, 1.049, 6.726], [4.928, 9.212, 13.918], [5.702, 6.305, 5.717], [0.666, 10.367, 10.944], [4.695, 6.454, 10.085], [7.134, 6.383, 6.589], [1.708, 9.694, 17.659], [3.78, 4.45, 5.462], [2.109, 9.531, 5.602], [1.842, 8.138, 6.443], [5.511, 2.351, 8.116], [5.254, 8.337, 19.315], [2.535, 3.349, 7.416], [4.111, 5.93, 6.113], [8.324, 5.044, 10.387], [6.579, 3.515, 7.893], [9.524, 0.11, 13.066], [0.427, 1.325, 10.198], [6.355, 2.427, 19.809], [10.286, 9.609, 12.06], [8.343, 8.22, 10.028], [4.159, 5.885, 7.737], [8.142, 3.76, 7.615], [2.794, 3.078, 8.985], [0.567, 3.81, 14.872], [3.512, 5.546, 10.829], [0.128, 7.782, 14.319], [8.94, 2.442, 7.014], [2.239, 0.499, 6.3], [9.228, 8.556, 6.957], [8.087, 7.658, 6.188], [5.133, 6.892, 8.58], [8.111, 5.044, 6.59], [3.501, 2.99, 6.151], [4.367, 2.756, 9.184], [4.866, 2.257, 6.641], [10.314, 2.271, 11.335], [2.849, 6.98, 5.794], [9.606, 4.992, 11.401], [3.508, 9.333, 8.475], [3.264, 0.193, 7.581], [6.653, 6.576, 8.132], [2.259, 8.384, 8.012], [8.008, 6.635, 10.241], [4.0, 8.346, 14.971], [7.149, 4.305, 11.224], [3.948, 10.33, 11.408], [0.204, 7.961, 6.5], [2.718, 4.481, 9.89], [7.835, 1.146, 10.945], [6.276, 7.532, 16.659], [4.218, 9.056, 12.48], [2.457, 8.216, 17.645], [8.663, 4.085, 9.126], [6.687, 0.344, 10.181], [3.447, 9.637, 10.028], [0.051, 6.515, 13.309], [9.453, 5.436, 12.93], [1.766, 1.981, 9.543], [6.307, 2.856, 13.552], [9.102, 10.183, 6.705], [2.8, 1.732, 5.369], [9.939, 0.973, 8.934], [10.287, 8.057, 24.204], [8.573, 2.975, 20.8], [4.309, 3.825, 18.741], [6.786, 2.809, 24.207], [1.304, 5.256, 21.039], [1.54, 4.102, 24.579], [3.287, 1.334, 22.817], [5.079, 5.207, 20.961], [10.285, 9.308, 22.621], [3.287, 2.808, 24.205], [6.132, 4.669, 12.897], [1.638, 6.322, 17.201], [1.293, 7.328, 15.344], [7.364, 7.122, 14.965], [8.537, 1.663, 24.631], [3.287, 6.585, 22.819], [6.788, 6.584, 22.819], [8.535, 9.352, 24.579], [8.537, 5.472, 23.106], [5.203, 0.787, 17.16], [10.288, 6.586, 22.815], [1.536, 1.661, 24.629], [10.307, 9.737, 20.373], [9.726, 4.136, 13.886], [7.926, 5.921, 13.283], [9.047, 4.599, 17.496], [3.287, 8.058, 24.206], [5.036, 1.662, 24.63], [1.634, 10.377, 21.022], [1.63, 10.405, 16.262], [10.286, 1.335, 22.818], [3.011, 0.908, 12.027], [7.295, 4.935, 18.636], [5.037, 6.912, 24.631], [6.962, 9.168, 20.313], [6.786, 9.307, 22.622], [10.286, 4.059, 22.624], [5.548, 5.904, 14.439], [5.98, 1.683, 15.259], [8.204, 1.584, 19.377], [6.788, 8.057, 24.206], [8.764, 8.15, 20.165], [8.498, 5.583, 21.032], [5.032, 4.103, 24.579], [8.533, 4.104, 24.581], [8.428, 0.077, 20.998], [6.787, 1.335, 22.819], [4.965, 10.468, 20.864], [8.539, 6.911, 24.631], [5.037, 0.222, 23.106], [3.328, 5.751, 16.242], [2.661, 5.994, 18.917], [3.286, 4.058, 22.621], [3.181, 4.638, 20.278], [6.96, 4.296, 20.511], [1.535, 0.222, 23.103], [4.336, 4.827, 12.109], [5.036, 5.472, 23.106], [5.036, 9.352, 24.579], [8.535, 0.223, 23.106], [6.786, 4.057, 22.623], [8.691, 2.582, 17.667], [10.132, 6.426, 20.085], [1.535, 9.352, 24.577], [10.246, 1.347, 19.755], [7.814, 1.24, 14.98], [3.287, 9.306, 22.622], [10.287, 2.808, 24.207], [0.197, 3.128, 20.665], [1.536, 5.472, 23.106], [1.535, 6.912, 24.631], [0.354, 4.614, 16.313], [7.261, 10.324, 18.763], [8.616, 2.058, 12.739], [3.09, 6.263, 13.899], [5.484, 3.352, 16.154], [10.204, 4.372, 19.261], [4.803, 9.085, 17.097], [2.964, 10.314, 18.62], [2.276, 2.824, 20.193], [0.967, 7.948, 20.386], [10.2, 6.484, 18.061], [5.451, 5.214, 17.068], [9.672, 0.59, 16.28], [4.771, 0.236, 14.508], [6.439, 8.69, 14.073], [0.738, 8.902, 13.261], [9.197, 8.071, 14.999], [4.347, 1.647, 19.205], [2.062, 0.702, 14.047], [0.415, 2.226, 14.974], [1.903, 4.387, 14.193], [7.841, 5.427, 16.104], [3.148, 8.716, 20.42]]}, "structure_after_r2SCAN": {"cell_angstrom": [10.5, 10.5, 30.0], "elements": "O O Si O O O O O O O Si O O O Si Si O O Si Si O O Si Si O O Si O Si Si O Si Si Si Si Si O Si Si O Si O Si O O O O O Si O O O O O O Si O O O O O O O Si O O Si O O O O O Hf O O Hf O O O O O Hf Hf Hf O Hf O O O O Hf O O O Hf O O Hf Hf O O O O O O O Hf O O O Hf Hf Hf O O O O O O O O Hf O O O Hf Hf Hf O Hf O Hf O O Hf O O O O Hf Hf Hf O O O Th Th O O Th O O O O Th Sr O O O O Th Sr O O O Th", "tags": "0101110100101101000010010111110001110000000001010000111101111101111110002112122122111122222122111122112112122111211221212211211212222112112212211111111111111111111111", "positions_angstrom": [[8.918, 8.432, 8.548], [0.177, 9.804, 18.164], [9.775, 1.052, 7.314], [7.01, 9.206, 10.015], [9.28, 8.582, 11.252], [5.452, 0.431, 11.177], [4.837, 8.443, 8.146], [2.518, 6.508, 11.665], [6.283, 1.078, 8.761], [0.777, 1.049, 6.726], [4.816, 9.195, 13.785], [5.702, 6.305, 5.717], [0.693, 10.387, 10.952], [4.689, 6.458, 10.082], [7.134, 6.383, 6.589], [1.626, 9.823, 17.462], [3.78, 4.45, 5.462], [2.109, 9.531, 5.602], [1.842, 8.138, 6.443], [5.511, 2.351, 8.116], [5.122, 8.495, 19.15], [2.535, 3.349, 7.416], [4.111, 5.93, 6.113], [8.318, 5.047, 10.373], [6.579, 3.515, 7.893], [9.567, 0.137, 13.061], [0.423, 1.342, 10.191], [6.213, 2.597, 19.612], [10.251, 9.616, 12.014], [8.292, 8.21, 10.002], [4.159, 5.885, 7.737], [8.142, 3.76, 7.615], [2.794, 3.078, 8.985], [0.454, 3.826, 14.799], [3.47, 5.562, 10.783], [0.054, 7.828, 14.256], [8.94, 2.442, 7.014], [2.239, 0.499, 6.3], [9.228, 8.556, 6.957], [8.087, 7.658, 6.188], [5.133, 6.892, 8.58], [8.111, 5.044, 6.59], [3.501, 2.99, 6.151], [4.367, 2.756, 9.184], [4.866, 2.257, 6.641], [10.313, 2.27, 11.351], [2.849, 6.98, 5.794], [9.617, 5.038, 11.358], [3.508, 9.333, 8.475], [3.264, 0.193, 7.581], [6.653, 6.576, 8.132], [2.259, 8.384, 8.012], [7.967, 6.629, 10.233], [3.93, 8.292, 14.831], [7.176, 4.264, 11.227], [3.907, 10.505, 11.348], [0.204, 7.961, 6.5], [2.689, 4.495, 9.847], [7.885, 1.054, 10.901], [6.188, 7.698, 16.468], [3.953, 9.24, 12.438], [2.374, 8.348, 17.5], [8.663, 4.085, 9.126], [6.683, 0.312, 10.161], [3.428, 9.75, 9.996], [-0.005, 6.502, 13.323], [9.383, 5.464, 12.88], [1.753, 1.991, 9.526], [6.218, 2.86, 13.464], [9.102, 10.183, 6.705], [2.8, 1.732, 5.369], [9.939, 0.973, 8.934], [10.152, 8.216, 24.015], [8.44, 3.12, 20.623], [4.134, 4.005, 18.588], [6.652, 2.968, 24.017], [1.168, 5.426, 20.863], [1.405, 4.262, 24.389], [3.152, 1.493, 22.628], [4.961, 5.367, 20.792], [10.15, 9.468, 22.431], [3.152, 2.967, 24.015], [6.064, 4.681, 12.837], [1.553, 6.446, 17.124], [1.199, 7.402, 15.306], [7.275, 7.214, 14.808], [8.402, 1.822, 24.442], [3.152, 6.744, 22.63], [6.653, 6.743, 22.629], [8.401, 9.511, 24.389], [8.402, 5.631, 22.916], [5.049, 0.944, 17.077], [10.153, 6.746, 22.626], [1.401, 1.82, 24.44], [10.176, 9.898, 20.178], [9.6, 4.152, 13.825], [7.854, 5.965, 13.177], [8.938, 4.701, 17.336], [3.152, 8.217, 24.016], [4.902, 1.821, 24.441], [1.497, 10.518, 20.836], [1.58, 10.475, 16.035], [10.152, 1.494, 22.629], [3.079, 1.201, 11.914], [7.188, 5.083, 18.469], [4.903, 7.071, 24.441], [6.833, 9.324, 20.108], [6.651, 9.466, 22.433], [10.151, 4.218, 22.435], [5.457, 5.896, 14.374], [5.893, 1.754, 15.186], [8.048, 1.735, 19.19], [6.654, 8.216, 24.016], [8.638, 8.308, 19.99], [8.365, 5.731, 20.856], [4.898, 4.262, 24.39], [8.399, 4.263, 24.391], [8.286, 0.242, 20.814], [6.652, 1.494, 22.629], [4.858, 10.64, 20.687], [8.404, 7.07, 24.442], [4.902, 0.381, 22.916], [3.185, 5.766, 16.158], [2.611, 6.285, 18.876], [3.152, 4.217, 22.431], [3.063, 4.811, 20.128], [6.837, 4.432, 20.332], [1.401, 0.381, 22.914], [4.277, 4.828, 12.052], [4.902, 5.631, 22.917], [4.901, 9.511, 24.39], [8.401, 0.382, 22.916], [6.652, 4.216, 22.433], [8.558, 2.712, 17.488], [9.993, 6.582, 19.93], [1.4, 9.512, 24.387], [10.104, 1.491, 19.543], [7.699, 1.244, 14.906], [3.152, 9.466, 22.432], [10.152, 2.967, 24.017], [0.058, 3.25, 20.486], [1.401, 5.632, 22.917], [1.401, 7.071, 24.441], [0.264, 4.671, 16.211], [7.192, 10.453, 18.55], [8.548, 2.053, 12.697], [2.969, 6.24, 13.834], [5.491, 3.45, 16.071], [10.079, 4.509, 19.102], [4.689, 9.246, 16.893], [2.835, 10.464, 18.443], [2.138, 2.995, 20.045], [0.825, 8.105, 20.213], [10.116, 6.619, 17.915], [5.369, 5.338, 16.921], [9.565, 0.591, 16.173], [4.792, 0.14, 14.57], [6.315, 8.621, 13.72], [0.715, 8.865, 13.161], [9.107, 8.173, 14.869], [4.17, 1.8, 19.08], [1.824, 0.796, 13.753], [0.247, 2.25, 14.902], [1.801, 4.331, 14.091], [7.756, 5.548, 15.954], [2.993, 8.797, 20.22]]}, "run_times": ["melt and quench of 2 cells with the learned potential PET-MAD, 64 runs (166 atoms): 2,112 to 5,669 s each on 4 vCPUs (AMD EPYC, Intel Xeon).", "r²SCAN relaxation, 128 runs (166 atoms): 172 to 1,540 s each on 16 vCPUs (AMD EPYC, Intel Xeon).", "HSE06 single point, 4 runs (166 atoms): 456 to 964 s each on 16 vCPUs (AMD EPYC, Intel Xeon)."]}